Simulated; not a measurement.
{"formula": "C9H6BrClS", "space_group": "P2_1/c", "property": "effective masses", "method": {"name": "r²SCAN+rVV10 without spin–orbit coupling or phonons, as the bare bands' conductivity masses, averaged over each edge's carriers at 300 K", "program": "The DFT code and BoltzTraP2 26.3.1"}, "notes": ["A carrier's mass is the harmonic mean over directions.", "The distance to the next band is the least at one k-point, among the states within 0.1 eV of the edge.", "A density-of-states mass gives the effective density of states at 300 K, and can lie under the conductivity mass where a band isn't parabolic.", "Spin–orbit coupling splits a degenerate valence top, and can make the holes' density-of-states mass lighter.", "Coordinates of k are in the reciprocal axes of the conventional cell.", "The remaining notes are on the crystal's structure and ground state.", "In a crystal of molecules, the gap in r²SCAN+rVV10 was typically 35 to 45% narrower than by G₀W₀ in our tests."], "caution": "Some of these results are doubtful; see the notes after them.", "structure": {"cell": {"a": 7.187, "b": 13.255, "c": 9.301, "beta": 97.03}, "sites": [["C", "4e", 0.0241, 0.1865, 0.0185], ["C", "4e", 0.0309, 0.5283, 0.1846], ["C", "4e", 0.0471, 0.1111, 0.9112], ["C", "4e", 0.1229, 0.5906, 0.6772], ["C", "4e", 0.1314, 0.5218, 0.7911], ["C", "4e", 0.1572, 0.7193, 0.4901], ["C", "4e", 0.1767, 0.2235, 0.1246], ["C", "4e", 0.1985, 0.5083, 0.2732], ["C", "4e", 0.2107, 0.0602, 0.8858], ["H", "4e", 0.0285, 0.5827, 0.0977], ["H", "4e", 0.1296, 0.2298, 0.709], ["H", "4e", 0.2136, 0.7259, 0.921], ["H", "4e", 0.2615, 0.5071, 0.8599], ["H", "4e", 0.2695, 0.1643, 0.1715], ["H", "4e", 0.3432, 0.0744, 0.9514], ["S", "4e", 0.3053, 0.6618, 0.6244], ["Br", "4e", 0.3516, 0.1861, 0.53], ["Cl", "4e", 0.3994, 0.572, 0.2374]], "relaxed_in": "r²SCAN+rVV10", "starting_structure": "a measured one from the Crystallography Open Database"}, "values": {"electron_mass_mₑ": 14, "electron_masses_by_direction_mₑ": {"at 4° from c": 9.4, "at 4° from the normal to the bc plane": 15, "along b": 21}, "electron_density_of_states_mass_mₑ": 12, "effective_density_of_conduction_states_at_300_K_per_cm3": 1e+21, "conduction_bottom_at": "zone-boundary point k = (0.5, 0, 0)", "distance_to_the_next_conduction_band_eV": 0.0, "hole_mass_mₑ": 5.0, "hole_masses_by_direction_mₑ": {"along c": 2.5, "normal to the bc plane": 7.9, "along b": 14}, "hole_density_of_states_mass_mₑ": 7.4, "effective_density_of_valence_states_at_300_K_per_cm3": 5e+20, "valence_top_at": "zone-boundary point k = (0, 0.5, 0)", "distance_to_the_next_valence_band_eV": 0.0}, "ground_state": {"method": "r²SCAN+rVV10", "program": "dft", "energy_above_hull_meV_per_atom": 159, "magnetic_order": "none"}, "notes_on_the_results": {"notes": ["Two bands meet at the conduction bottom, to within 5 meV.", "Two bands meet at the valence top, to within 5 meV.", "HSE06 puts the valence top at Γ, so the holes' masses may differ from these.", "The remaining notes are on the crystal's structure and ground state.", "Its volume ends 6% smaller than in the measured structure from which it began. The calculation leaves out thermal and zero-point expansion."], "on_the_method": {"known_error": "We have no test on crystals of molecules or on bands as narrow as its electrons' and holes', whose masses depend strongly on the functional, and whose real carriers often hop as small polarons."}}, "run_times": {"this_property": ["r²SCAN+rVV10 single point with band energies, 6 runs (72 atoms, 12 k-points): from 11 s (bands at 24 k-points) to 2.4 min (bands at 320 k-points) on 16 vCPUs, summing to 8.1 min.", "BoltzTraP2, band interpolation and Boltzmann transport (72 atoms, 12 bands, 413 irreducible k-points): 3 s on 4 vCPUs (AMD EPYC).", "Together these used 2.2 vCPU-hours."]}}